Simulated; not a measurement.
{"material": "amorphous SiO₂/largely crystalline HfO₂ with an oxide layer of 50% Ga and 50% In", "family": "dipole layers between amorphous silica and largely crystalline hafnia", "design": {"dopant": "Ga", "codopant": "In", "share": 50}, "added_cations_1e14_per_cm2": {"Ga": 3.63, "In": 3.63}, "method": "Learned potentials made this structure. NEP89 quenched the two films, and PET-MAD relaxed them, and then, with every mass set to 25 u, melted the middle of the stack at 5000 K, held it at 3200 K for 4.5 ps, cooled it to 1400 K in 9 ps and then to 100 K, and relaxed it. r²SCAN at 500 eV (PAW, Γ point, dipole correction) then relaxed it for up to 12 steps, towards 0.12 eV/Å. Atoms tagged 0 stayed where the potentials put them, and those tagged 2 moved as one body. The undoped stacks' and crystalline oxides' values were calculated beforehand in the DFT code, with the same PAW files. A threshold shift is the vacuum step of a blank, which is the same stack with a layer of HfO₂, less this stack's.", "check_against_measurements": "This method missed its check: for six elements, differences between mean shifts were 0.32 V off, where 0.25 was allowed and predicting no change gives 0.44. That supports a large change's direction, and not its size. The other quantities are unchecked. No measured shift was compared for Ga. No measured shift was compared for In.", "limits": "There is no silicon channel, gate metal or fixed charge, and the layer was put at the interface by hand. The potentials have no explicit long-range electrostatics. PET-MAD's energies favour large dipoles more than r²SCAN's do, so it probably exaggerates differences between layers. The slab's free faces can set its gap. The melt's height is fixed by an assumed volume for each oxide, which the added thickness mostly repeats.", "note": "This is one small glass. Its step scatters from glass to glass by 0.6 to 1.2 V, depending on the layer, so only the mean of many is a prediction. A state's shares are as the DFT code divides it among the atoms, and another division would give other shares.", "zero_of_the_shifts": "The blank only adds HfO₂ to HfO₂, which should shift nothing, yet its vacuum step lies 0.26 ± 0.05 V from that of the stack with no layer, for an unknown cause. So the zero of these shifts is unsure by about that much, and those from the blank were mostly more negative than the measured ones. This layer's mean shift is negative from the blank and positive from the stack with no layer, so the calculation doesn't show which way it moves a threshold.", "threshold_shift_of_all_cells_V": {"mean": -0.091, "standard_error": 0.069, "cells": 128, "mean_from_the_stack_with_no_layer": 0.173}, "r2SCAN": {"vacuum_step_hafnia_less_silica_eV": -1.091, "slab_gap_eV": 3.056, "highest_filled_state_shares": {"O": 0.95, "Si": 0.0, "Hf": 0.04, "Ga": 0.0, "In": 0.01}, "lowest_empty_state_shares": {"O": 0.55, "Si": 0.02, "Hf": 0.05, "Ga": 0.08, "In": 0.3}, "threshold_shift_V": -0.371, "largest_force_left_eV_per_angstrom": 0.194, "dopants": {"Ga": {"effective_coordination_number": 3.71, "oxygen_bond_angstrom": 1.823, "share_of_its_oxygens_on_Si": 0.36, "share_of_its_oxygens_on_Hf": 0.57}, "In": {"effective_coordination_number": 4.46, "oxygen_bond_angstrom": 2.093, "share_of_its_oxygens_on_Si": 0.12, "share_of_its_oxygens_on_Hf": 0.82}}, "Si_O_Si_bridges": 45, "oxygens_on_one_Si": 6, "O_O_bonds": 0}, "structure_from_the_learned_potentials": {"cell_angstrom": [10.5, 10.5, 29.0], "elements": "O Si O O O O O O O O O O O Si Si Si O O Si Si O O O O Si Si O Si Si O Si O Si O O O O Si O Si Si O O O Si O O O O O Si O O O O O O O Si O Si O Si O O Si Si Si Si O O O Hf O O Hf Hf O O O O O O O O O O O O Hf O O O Hf O Hf O O O O O O Hf O Hf O O Hf Hf Hf O O Hf O O O Hf Hf O O O O Hf O Hf Hf O Hf O Hf O Hf O O Hf Hf O O O Hf O O O Hf O O O Ga In O O Ga Ga O O O O O O In In O Ga In", "tags": "01100111000100001100110111110001100100111000001010010110000111100011001111121122222111212221111211212221112211212222112211212122112221122211121211111111111111111111", "positions_angstrom": [[9.02, 7.674, 6.174], [9.156, 8.55, 12.258], [3.323, 6.84, 10.718], [6.569, 7.898, 8.784], [5.704, 0.952, 7.826], [3.179, 8.683, 12.593], [7.247, 6.266, 12.922], [2.707, 1.866, 9.442], [7.184, 9.766, 6.236], [5.627, 4.313, 5.608], [6.888, 3.154, 7.493], [1.108, 2.842, 11.193], [9.786, 10.264, 6.134], [10.114, 6.482, 6.512], [3.222, 9.884, 6.454], [6.782, 3.162, 5.864], [10.008, 7.23, 12.691], [2.023, 6.354, 12.98], [4.653, 4.762, 6.874], [9.652, 3.538, 6.149], [5.832, 6.134, 10.567], [0.813, 6.332, 10.642], [3.261, 10.345, 8.006], [5.797, 2.8, 9.857], [5.966, 5.769, 12.137], [2.183, 6.151, 9.803], [1.933, 9.95, 10.368], [0.579, 6.165, 12.246], [9.175, 4.836, 8.771], [6.327, 1.685, 5.374], [5.993, 0.391, 6.302], [6.75, 10.14, 10.213], [2.782, 10.085, 11.762], [0.166, 2.249, 6.007], [3.303, 5.57, 6.449], [0.003, 4.705, 12.614], [5.41, 5.811, 7.84], [2.508, 6.942, 6.866], [2.041, 0.486, 12.88], [5.36, 2.89, 11.414], [7.649, 8.926, 9.516], [2.224, 7.022, 8.459], [3.272, 8.268, 6.374], [9.987, 6.098, 8.104], [8.67, 9.215, 6.665], [1.891, 0.118, 5.833], [8.41, 8.282, 10.813], [4.352, 3.371, 7.71], [6.04, 1.556, 12.068], [10.084, 5.055, 5.702], [0.534, 0.724, 6.536], [9.646, 4.24, 10.171], [1.067, 7.062, 6.155], [10.146, 9.793, 12.051], [9.128, 2.554, 12.152], [8.748, 9.251, 8.286], [8.274, 3.358, 5.293], [9.363, 3.619, 7.732], [5.638, 2.512, 8.299], [3.745, 3.088, 11.474], [5.804, 0.021, 11.498], [5.96, 4.142, 12.227], [10.195, 3.56, 11.504], [4.597, 10.316, 5.734], [0.81, 0.624, 8.166], [6.348, 6.304, 9.04], [2.503, 3.11, 10.425], [3.304, 7.075, 12.303], [2.168, 0.381, 9.056], [7.698, 5.417, 9.035], [5.996, 9.47, 12.69], [2.454, 4.55, 9.644], [9.24, 4.853, 16.227], [6.309, 8.167, 15.532], [7.328, 8.91, 20.019], [2.018, 0.783, 23.274], [2.07, 5.147, 19.579], [2.091, 6.564, 17.984], [3.768, 7.182, 23.706], [3.767, 9.988, 23.647], [7.266, 9.99, 23.655], [7.269, 1.932, 23.705], [3.768, 4.739, 23.652], [0.698, 9.903, 15.234], [7.324, 3.679, 20.037], [3.872, 0.895, 19.801], [9.008, 4.786, 21.698], [9.462, 6.191, 17.812], [9.017, 7.507, 21.891], [9.017, 0.785, 23.277], [5.516, 10.034, 21.693], [5.597, 3.634, 18.098], [5.412, 6.288, 17.696], [2.048, 10.278, 19.656], [5.587, 8.839, 18.052], [2.018, 6.033, 23.279], [8.153, 3.53, 15.173], [5.608, 1.161, 18.004], [9.007, 10.034, 21.693], [7.295, 0.939, 19.888], [7.266, 4.741, 23.66], [5.517, 4.785, 21.698], [5.519, 0.784, 23.278], [8.036, 6.427, 15.84], [5.572, 10.198, 19.557], [3.742, 3.616, 19.968], [3.768, 1.93, 23.705], [0.269, 3.37, 22.179], [8.928, 10.12, 19.574], [0.202, 2.304, 18.467], [2.015, 4.781, 21.696], [8.986, 3.686, 17.961], [3.77, 8.619, 22.176], [2.019, 2.255, 21.887], [5.518, 7.506, 21.893], [2.015, 10.03, 21.692], [3.915, 2.366, 18.355], [9.117, 5.122, 19.593], [0.266, 9.989, 23.644], [0.269, 7.182, 23.705], [3.686, 8.927, 19.999], [9.264, 0.874, 14.327], [0.268, 8.618, 22.175], [2.068, 1.272, 18.265], [7.268, 3.375, 22.182], [7.032, 7.42, 17.538], [7.269, 7.183, 23.707], [3.769, 3.37, 22.179], [0.172, 3.616, 20.027], [5.569, 5.105, 19.493], [0.27, 1.93, 23.704], [9.017, 6.036, 23.282], [5.52, 2.257, 21.893], [8.878, 1.121, 17.908], [7.218, 2.364, 18.489], [5.519, 6.034, 23.283], [9.018, 2.258, 21.891], [0.267, 4.74, 23.65], [3.685, 9.97, 15.625], [2.141, 0.327, 16.357], [0.226, 8.915, 19.996], [2.018, 7.504, 21.889], [1.86, 3.764, 18.05], [7.268, 8.624, 22.179], [0.569, 4.636, 15.571], [8.37, 8.78, 13.663], [4.676, 6.486, 12.916], [0.339, 0.068, 13.5], [0.361, 7.669, 18.291], [3.186, 2.289, 16.226], [1.87, 9.323, 17.807], [8.673, 2.513, 13.858], [1.714, 3.4, 16.191], [0.326, 6.149, 19.949], [0.51, 1.874, 16.399], [7.341, 6.19, 19.298], [0.153, 0.86, 19.807], [4.209, 0.088, 11.16], [8.988, 8.982, 17.665], [5.018, 9.266, 14.402], [3.819, 7.639, 18.281], [3.857, 6.124, 19.833], [7.486, 7.349, 14.343], [9.387, 10.478, 16.184]]}, "structure_after_r2SCAN": {"cell_angstrom": [10.5, 10.5, 29.0], "elements": "O Si O O O O O O O O O O O Si Si Si O O Si Si O O O O Si Si O Si Si O Si O Si O O O O Si O Si Si O O O Si O O O O O Si O O O O O O O Si O Si O Si O O Si Si Si Si O O O Hf O O Hf Hf O O O O O O O O O O O O Hf O O O Hf O Hf O O O O O O Hf O Hf O O Hf Hf Hf O O Hf O O O Hf Hf O O O O Hf O Hf Hf O Hf O Hf O Hf O O Hf Hf O O O Hf O O O Hf O O O Ga In O O Ga Ga O O O O O O In In O Ga In", "tags": "01100111000100001100110111110001100100111000001010010110000111100011001111121122222111212221111211212221112211212222112211212122112221122211121211111111111111111111", "positions_angstrom": [[9.02, 7.674, 6.174], [9.266, 8.648, 12.13], [3.389, 6.879, 10.696], [6.569, 7.898, 8.784], [5.704, 0.952, 7.826], [3.257, 8.689, 12.554], [7.394, 6.292, 12.687], [2.658, 1.863, 9.511], [7.184, 9.766, 6.236], [5.627, 4.313, 5.608], [6.888, 3.154, 7.493], [1.209, 3.057, 11.329], [9.786, 10.264, 6.134], [10.114, 6.482, 6.512], [3.222, 9.884, 6.454], [6.782, 3.162, 5.864], [10.318, 7.483, 12.534], [2.136, 6.304, 12.936], [4.653, 4.762, 6.874], [9.652, 3.538, 6.149], [5.782, 6.074, 10.525], [0.908, 6.231, 10.6], [3.261, 10.345, 8.006], [5.812, 2.791, 9.858], [6.032, 5.767, 12.084], [2.289, 6.127, 9.787], [2.032, 9.921, 10.36], [0.677, 6.211, 12.202], [9.175, 4.836, 8.771], [6.327, 1.685, 5.374], [5.993, 0.391, 6.302], [6.816, 10.18, 10.162], [2.889, 10.09, 11.745], [0.166, 2.249, 6.007], [3.303, 5.57, 6.449], [-0.128, 4.876, 12.603], [5.41, 5.811, 7.84], [2.508, 6.942, 6.866], [2.11, 0.51, 12.827], [5.434, 2.891, 11.428], [7.661, 8.924, 9.498], [2.224, 7.022, 8.459], [3.272, 8.268, 6.374], [9.987, 6.098, 8.104], [8.67, 9.215, 6.665], [1.891, 0.118, 5.833], [8.42, 8.254, 10.783], [4.352, 3.371, 7.71], [6.187, 1.58, 12.068], [10.084, 5.055, 5.702], [0.534, 0.724, 6.536], [9.701, 4.254, 10.141], [1.067, 7.062, 6.155], [10.036, 10.014, 11.831], [9.204, 2.565, 12.05], [8.748, 9.251, 8.286], [8.274, 3.358, 5.293], [9.363, 3.619, 7.732], [5.638, 2.512, 8.299], [3.822, 3.042, 11.52], [5.922, 0.045, 11.482], [6.021, 4.15, 12.238], [10.223, 3.664, 11.523], [4.597, 10.316, 5.734], [0.81, 0.624, 8.166], [6.348, 6.304, 9.04], [2.574, 3.137, 10.478], [3.392, 7.092, 12.282], [2.168, 0.381, 9.056], [7.698, 5.417, 9.035], [6.21, 9.488, 12.633], [2.635, 4.543, 9.638], [9.44, 4.536, 15.882], [6.7, 8.082, 15.414], [7.607, 8.348, 19.502], [2.252, 0.267, 22.833], [2.345, 4.667, 19.167], [2.384, 6.118, 17.565], [4.001, 6.666, 23.265], [4.001, 9.473, 23.206], [7.5, 9.474, 23.213], [7.503, 1.416, 23.264], [4.002, 4.223, 23.211], [0.68, 9.604, 14.823], [7.557, 3.144, 19.6], [4.095, 0.418, 19.304], [9.242, 4.27, 21.257], [9.625, 5.825, 17.528], [9.25, 6.991, 21.45], [9.251, 0.269, 22.836], [5.75, 9.518, 21.252], [5.855, 3.167, 17.633], [5.783, 5.869, 17.382], [2.252, 9.828, 19.206], [5.796, 8.397, 17.733], [2.252, 5.518, 22.838], [8.09, 3.382, 14.963], [5.868, 0.693, 17.527], [9.241, 9.518, 21.252], [7.54, 0.439, 19.426], [7.5, 4.225, 23.219], [5.751, 4.269, 21.256], [5.753, 0.268, 22.837], [8.334, 6.187, 15.583], [5.786, 9.783, 19.138], [3.979, 3.118, 19.493], [4.001, 1.414, 23.263], [0.502, 2.854, 21.738], [9.188, 9.682, 19.12], [0.419, 1.87, 17.972], [2.249, 4.265, 21.255], [9.237, 3.273, 17.538], [4.004, 8.103, 21.735], [2.252, 1.739, 21.446], [5.752, 6.99, 21.452], [2.249, 9.514, 21.25], [4.175, 1.901, 17.841], [9.39, 4.618, 19.22], [0.499, 9.473, 23.203], [0.502, 6.666, 23.263], [3.851, 8.445, 19.557], [9.255, 0.787, 14.174], [0.502, 8.102, 21.734], [2.281, 0.855, 17.821], [7.502, 2.859, 21.74], [7.416, 7.07, 17.505], [7.503, 6.667, 23.266], [4.002, 2.854, 21.737], [0.395, 3.098, 19.604], [5.823, 4.594, 19.072], [0.503, 1.414, 23.262], [9.25, 5.52, 22.841], [5.754, 1.741, 21.452], [9.118, 0.656, 17.399], [7.474, 1.888, 18.015], [5.753, 5.519, 22.841], [9.252, 1.742, 21.449], [0.5, 4.224, 23.209], [3.789, 9.565, 15.421], [2.172, -0.048, 15.932], [0.444, 8.432, 19.586], [2.252, 6.988, 21.448], [2.029, 3.372, 17.621], [7.501, 8.108, 21.738], [0.756, 4.314, 15.219], [8.567, 8.718, 13.636], [4.793, 6.542, 12.902], [0.351, 0.166, 13.298], [0.651, 7.193, 17.907], [3.439, 1.943, 15.813], [1.858, 8.937, 17.362], [8.512, 2.322, 13.655], [1.966, 3.076, 15.759], [0.609, 5.651, 19.539], [0.785, 1.596, 15.901], [7.601, 5.679, 19.076], [0.369, 0.404, 19.329], [4.321, 0.123, 11.188], [9.125, 8.515, 17.287], [5.318, 9.072, 14.356], [4.124, 7.129, 17.892], [4.12, 5.634, 19.448], [7.73, 7.161, 14.206], [9.223, 9.769, 15.612]]}, "run_times": ["melt and quench of 2 cells with the learned potential PET-MAD, 64 runs (164 atoms): 2,065 to 4,685 s each on 4 vCPUs (AMD EPYC, Intel Xeon).", "r²SCAN relaxation, 128 runs (164 atoms): 97 to 764 s each on 16 vCPUs (AMD EPYC, Intel Xeon).", "HSE06 single point, 4 runs (164 atoms): 404 to 773 s each on 16 vCPUs (AMD EPYC, Intel Xeon)."]}